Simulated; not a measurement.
{"formula": "Mg2GeSe4", "space_group": "Pnma", "property": "point defect", "of": {"defect": "Se on Ge's site"}, "method": {"name": "r²SCAN supercell at one k-point, searched from several starting structures in PBEsol, corrected for its size, and set against HSE06's band edges", "program": "VASP 6.6.1, with our DFT code for the band edges and the permittivity, and pydefect 0.10.1 for the correction", "known_error": "This sort of defect wasn't checked systematically, but donors' levels deeper than 0.1 eV were 0.4 eV from measured ones on average, and anion vacancies' 0.6 eV; formation energies were 0.5 eV off for Schottky and Frenkel pairs, nearly all in halides, and a like calculation of neutral oxygen vacancies was 0.8 eV off."}, "notes": ["Charges from +2 to −2 were calculated, in a supercell of 56 atoms whose images lie 10.1 Å apart. There, at one mean-value k-point, away from Γ, VASP relaxed 18 defect structures with PBEsol, and then, with r²SCAN, the best at each charge that the defect held. A relaxation stops, often at its first step in the second functional, once it is predicted to gain under 4 meV more in the first or 8 meV in the second, and that gain is counted. One that runs out of steps may have up to 50 meV left. The size correction (after Kumagai and Oba) uses a static permittivity of 9.8 to 11.5 by axis.", "The remaining notes are on the crystal's structure and ground state.", "The gap in r²SCAN is typically 20 to 30% too narrow, by our tests."], "caution": "Some of these results are doubtful; see the notes after them.", "structure": {"cell": {"a": 13.503, "b": 7.856, "c": 6.341}, "sites": [["Mg", "4a", 0, 0, 0], ["Mg", "4c", 0.2312, 0.25, 0.4968], ["Ge", "4c", 0.4116, 0.25, 0.9108], ["Se", "4c", 0.0709, 0.25, 0.748], ["Se", "4c", 0.4073, 0.25, 0.2787], ["Se", "8d", 0.168, 0.5157, 0.2458]], "relaxed_in": "r²SCAN", "starting_structure": "a calculated one from the Materials Project"}, "values": {"host_band_gap_eV": 2.43, "stable_charges": [1, 0, -1, -2], "further_charges_may_be_stable": true, "transition_levels": [{"charges": "+1/0", "above_valence_band_eV": 0.67, "below_conduction_band_eV": 1.76}, {"charges": "0/-1", "above_valence_band_eV": 1.69, "below_conduction_band_eV": 0.74}, {"charges": "-1/-2", "above_valence_band_eV": 1.99, "below_conduction_band_eV": 0.44}], "formation_energy_with_fermi_level_at_valence_band_top_eV": {"+1": 1.08, "0": 1.75, "-1": 3.44, "-2": 5.43}, "formation_energy_with_fermi_level_in_mid_gap_eV": 1.75, "growth_for_these_energies": {"favours_the_defect": "most", "chemical_potentials_from_elements_at_0_K_eV": {"Se": 0.0, "Ge": -0.99}, "in_equilibrium_with": ["elemental Se", "solid MgSe₂ from the Materials Project"]}, "opposite_growth": {"chemical_potentials_from_elements_at_0_K_eV": {"Se": -0.53, "Ge": 0.0}, "in_equilibrium_with": ["elemental Ge", "solid MgSe from the Materials Project"], "adds_to_formation_energy_eV": 1.51}, "unpaired_electrons": {"+1": 1, "0": 0, "-1": 1, "-2": 0}, "capture_of_a_carrier": {"charge_before": -1, "captures": "hole", "zero_phonon_line_eV": 1.69, "relaxation_energy_eV": 0.87, "mean_phonon_energy_meV": 13, "huang_rhys_factor": 67.6, "classical_barrier_to_nonradiative_capture_eV": 0.19, "emission_peak_if_radiative_eV": 0.82, "emission_width_at_300_K_eV": 0.51}}, "ground_state": {"method": "r²SCAN", "program": "our DFT code", "energy_above_hull_meV_per_atom": 0, "magnetic_order": "none"}, "notes_on_the_results": {"notes": ["Aligned by the mean electrostatic potential, HSE06's valence-band top lies 0.34 eV below r²SCAN's, and its conduction-band bottom 0.22 eV above r²SCAN's, whose gap is 1.87 eV with the supercell's settings. Unless it is said below, a deep level stays put while those edges move, so its depth changes by that edge's shift.", "It isn't clear whether one of its orbitals shifts with a band edge from r²SCAN to HSE06, which leaves its level (+2/+1) unsettled.", "At a charge of +2, it has 4 Se at 2.39 to 2.42 Å, where Ge had 4 Se at 2.33 to 2.38 Å. At a charge of +1, with one unpaired electron and 75% of the atoms' spin on four Se, it has 4 Se at 2.47 Å, where Ge had 4 Se at 2.33 to 2.38 Å. At a charge of 0, it has 4 Se at 2.50 to 2.56 Å, where Ge had 4 Se at 2.33 to 2.38 Å. At a charge of −1, with one unpaired electron and 90% of the atoms' spin on two Se, it has 4 Se at 2.52 to 3.05 Å, where Ge had 4 Se at 2.33 to 2.38 Å, and lies 0.6 Å off the site. At a charge of −2, it has 3 Se at 2.48 to 2.57 Å, where Ge had 4 Se at 2.33 to 2.38 Å (of which 1 Se is now 3.54 Å away), and lies 0.8 Å off the site.", "At a charge of −1 the defect can capture a hole from the valence-band top, which frees 1.69 eV. The atoms then move, by 6.1 amu^½ Å in mass-weighted distance, and give 0.87 eV to phonons, so the emission peaks at 0.82 eV. Of that relaxation, 0.11 eV is the correction for the cell's size, mostly for the ions' polarisation beyond it. The motion and its forces are only those within the cell. By the forces that set off that motion, the phonons' mean energy is 13 meV, and so the Huang–Rhys factor is 68. That makes the band 0.25 eV wide at half its height in the cold, and 0.51 eV at 300 K. The two states' parabolas cross 0.19 eV up, which is the classical barrier to capture without light. Any error in HSE06's gap passes into these energies. Stiff modes rule the phonons' mean energy, so the Huang–Rhys factor is a lower bound. In our tests in GaN, this method's emission peaks were 0.15 to 0.9 eV too low.", "The energy at a charge of +2 turns on whether one of its orbitals shifts with a band edge from r²SCAN to HSE06, so neither that nor its levels are settled. Whether a charge more positive than +1 is stable isn't known, since that turns on an energy that this method can't give.", "These numbers aren't settled, and are only for information. With the Fermi level at the valence-band top, the formation energy came out at 0.92 eV at a charge of +2. Counted from the valence-band top, the runs put the level (+2/+1) at 0.16 eV.", "Only the nearest neighbours are listed, so longer bonds may be left out. HSE06 often makes so wide a gap too narrow, by a few tenths of an eV or, in the widest, by over 2 eV, so levels may lie further from one edge or both than is given, and one just inside the true gap may be missed. The edges' error also passes into the formation energies of charged states, and of those with a shallow or localised carrier.", "The remaining notes are on the crystal's structure and ground state.", "Learned potentials relaxed some other structures of this formula and put them higher, and DFT didn't calculate them, so one may still be lower."]}, "run_times": {"this_property": ["Our DFT code, r²SCAN single point (28 atoms, 18 k-points): 24 s on 4 vCPUs (AMD EPYC).", "Our DFT code, HSE06 single point with band energies (28 atoms, 18 k-points, bands at 1 k-point): 2.7 min on 32 vCPUs (AMD EPYC).", "Our DFT code, r²SCAN single point with band energies (28 atoms, 32 k-points, bands at 4 k-points): 13 s on 16 vCPUs (AMD EPYC).", "Our DFT code, r²SCAN DFPT Γ-point phonons, permittivity and Born charges with their ground state (28 atoms, 24 k-points, further k-points of its own for the field's response): 5.5 min on 16 vCPUs (AMD EPYC).", "pydefect, finite-size charge corrections, 18 runs: 2 to 3 s each on 4 vCPUs, summing to 48 s.", "Its runs, timed or not, include those on the perfect crystal, and any on an element, but not those behind its hull of competing phases."]}}